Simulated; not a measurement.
{"formula": "C20H24Cd2Cl4N2O4", "space_group": "P-1", "property": "Bader charges", "method": {"name": "r²SCAN+rVV10, with Bader's analysis of the density", "program": "our DFT code", "known_error": "In our tests on over 100 crystals, our DFT code's and VASP's mean charges of an element differed by 0.01 e in the median, and by about 0.3 e at most, in perchlorates, where our DFT code's match a calculation with all the electrons."}, "notes": ["Sites are numbered by element in the order of the structure's list, and are given only where an element's atoms differ by 0.05 e or more.", "A Bader charge is not an oxidation state: in a salt it's usually smaller, and in an alloy it also counts how the atoms share the space.", "Our own script averages the atoms' charges, and gives any maximum of the density on a bond between two like atoms of a non-metal or metalloid to those atoms.", "The remaining notes are on the crystal's structure and ground state.", "The gap in r²SCAN+rVV10 is typically 20 to 30% too narrow, by our tests."], "structure": {"cell": {"a": 7.155, "b": 8.092, "c": 11.297, "alpha": 106.05, "beta": 99.75, "gamma": 99.63}, "sites": [["N", "2i", 0.2198, 0.2459, 0.7738], ["H", "2i", 0.0245, 0.2192, 0.6049], ["H", "2i", 0.1088, 0.23, 0.8218], ["H", "2i", 0.0803, 0.0184, 0.6224], ["H", "2i", 0.1049, 0.4777, 0.1883], ["H", "2i", 0.1506, 0.4029, 0.3868], ["H", "2i", 0.2053, 0.5033, 0.7701], ["H", "2i", 0.2542, 0.1712, 0.5862], ["H", "2i", 0.3585, 0.4928, 0.908], ["H", "2i", 0.3246, 0.1854, 0.8061], ["H", "2i", 0.3501, 0.6262, 0.5873], ["H", "2i", 0.4357, 0.4486, 0.7633], ["H", "2i", 0.4524, 0.0805, 0.3016], ["Cd", "1a", 0, 0, 0], ["Cd", "1d", 0.5, 0, 0], ["C", "2i", 0.1386, 0.1573, 0.6365], ["C", "2i", 0.1896, 0.5778, 0.2748], ["C", "2i", 0.2173, 0.5348, 0.3891], ["C", "2i", 0.2517, 0.7863, 0.1516], ["C", "2i", 0.2736, 0.7415, 0.2724], ["C", "2i", 0.3107, 0.4359, 0.8057], ["C", "2i", 0.3272, 0.657, 0.4992], ["C", "2i", 0.3876, 0.8742, 0.3855], ["C", "2i", 0.4152, 0.8294, 0.5011], ["C", "2i", 0.4719, 0.0441, 0.3876], ["O", "2i", 0.0845, 0.7975, 0.1013], ["O", "2i", 0.4035, 0.8123, 0.1106], ["Cl", "2i", 0.1752, 0.8676, 0.8197], ["Cl", "2i", 0.3225, 0.2226, 0.1143]], "relaxed_in": "r²SCAN+rVV10", "starting_structure": "a measured one from the Crystallography Open Database"}, "values": {"mean_charges_e": {"N": -1.13, "H": 0.15, "Cd": 1.28, "C": 0.2, "O": -1.26, "Cl": -0.67}, "charges_of_unlike_sites_e": {"H1": 0.06, "H2": 0.51, "H3": 0.08, "H4": 0.09, "H5": 0.07, "H6": 0.07, "H7": 0.06, "H8": 0.08, "H9": 0.49, "H10": 0.07, "H11": 0.07, "H12": 0.09, "C1": 0.26, "C2": -0.03, "C3": -0.04, "C4": 1.74, "C5": -0.06, "C6": 0.26, "C7": -0.04, "C8": -0.04, "C9": -0.03, "C10": -0.05}, "mean_basin_volumes_Å3": {"N": 10.5, "H": 5.9, "Cd": 15.1, "C": 10.0, "O": 16.1, "Cl": 31.4}}, "ground_state": {"method": "r²SCAN+rVV10", "program": "our DFT code", "energy_above_hull_meV_per_atom": 127, "magnetic_order": "none"}, "notes_on_the_results": {"notes": ["The basins leave out 4% of the cell, where the density is under 0.001 electrons per bohr³.", "The remaining notes are on the crystal's structure and ground state.", "Its volume ends 5% smaller than in the measured structure from which it began. The calculation leaves out thermal and zero-point expansion."]}, "run_times": {"this_property": ["Our DFT code, r²SCAN+rVV10 single point with Bader charges (56 atoms, 72 k-points): 36 s on 16 vCPUs (AMD EPYC)."]}}